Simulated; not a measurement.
{"formula": "NpAs2", "space_group": "P4/nmm", "property": "electric field gradients and quadrupole couplings", "method": {"name": "r²SCAN", "program": "dft", "known_error": "In our tests on 74 crystals, none a known magnet or with a U, 83 quadrupole couplings lay typically 10% from the measured ones, but small ones can be far off, and in four salts with nearly degenerate d orbitals Fe's Mössbauer splittings were mostly 1.6 to 3 times too large."}, "notes": ["The gradients are for atoms at rest. Vzz is the tensor's principal value of largest size. A coupling is the size of eQVzz/h, for the isotope's tabulated quadrupole moment Q (Stone, IAEA, INDC(NDS)-0833, 2021). A site's number counts its element's sites in the structure's order.", "Spin–orbit coupling is left out, which can move the gradients at and beside Np. In our tests it moved some heavy elements' by next to nothing, and Bi's in Bi₂Se₃ by over half.", "The gradients are those of the magnetic state, whose order, uneven filling of the orbitals or slight distortion can give a site a gradient or an asymmetry that the structure's symmetry forbids. Where it makes a site's atoms differ, the largest is given. An NQR line leaves out the hyperfine field of that order, which would split it.", "The remaining notes are on the crystal's structure and ground state.", "A real form can lie above another if it is made at high pressure or temperature. DFT can also misrank two forms, as r²SCAN puts rutile above anatase, and hcp Co above bcc.", "A partly filled 5f shell has several states in r²SCAN, and a calculation can end in one that is up to 0.1 eV per atom above the lowest, with another gap and another ranking of the magnetic orders. In our tests, r²SCAN's volumes for metals with moments on uranium, plutonium or americium ran from 6% too small to 15% too large.", "The ground state's moments on neptunium are the spins alone, without the orbital moments that spin–orbit coupling brings. The real moments on neptunium, and their order, may be quite different, and in many such metals they vanish.", "DFT can miss strong correlation in the 5f bands of neptunium, so the real states at the Fermi level may be quite different.", "r²SCAN can give a metal moments that are too large, or that the real one lacks, and can choose the wrong order."], "structure": {"origin_choice": 2, "cell": {"a": 3.997, "c": 8.256}, "sites": [["Np", "2c", 0.25, 0.25, 0.2848], ["As", "2a", 0.75, 0.25, 0], ["As", "2c", 0.25, 0.25, 0.64]], "relaxed_in": "r²SCAN", "starting_structure": "a measured one from the Crystallography Open Database"}, "values": {"sites": {"Np": {"Vzz_1e21_V_per_m2": null}, "As1": {"Vzz_1e21_V_per_m2": -26.6, "asymmetry": 0.0, "Vzz_axis": "along c", "isotope": "75As", "quadrupole_coupling_size_MHz": 200, "highest_NQR_line_MHz": 99.9}, "As2": {"Vzz_1e21_V_per_m2": 9.22, "asymmetry": 0.0, "Vzz_axis": "along c (towards a neighbouring Np)", "isotope": "75As", "quadrupole_coupling_size_MHz": 69.3, "highest_NQR_line_MHz": 34.7}}}, "ground_state": {"method": "r²SCAN", "program": "dft", "energy_above_hull_meV_per_atom": 41, "magnetic_order": "antiferromagnetic"}, "notes_on_the_results": {"notes": ["In 10²¹ V/m², Vzz comes out as +15.5 (asymmetry 0.00) at Np. That isn't given as a value, since the f shell may be partly filled, and this calculation can't be relied on for which of its orbitals are filled.", "By Löwdin's projections, As1's p orbital along the axis of Vzz holds 1.30 electrons, and the two across it 0.99 each on average; As2's p orbital along the axis of Vzz holds 1.12 electrons, and the two across it 1.22 each on average. These counts move charge from anions to cations, so they compare only between sites with like neighbours, and to about 0.03 electron. In our tests such counts followed large changes of a gradient, but not always those of about 10%.", "The remaining notes are on the crystal's structure and ground state.", "The crystal lies 41 meV per atom above another structure of this formula, one built by analogy with a form of NpSb₂, in space group P2_1.", "Spin–orbit coupling takes the ground state's density of states at the Fermi level from 0.39 to 0.54 per eV per atom."]}, "run_times": {"this_property": ["r²SCAN single point with electric field gradients, 2 runs (12 atoms, spin-polarised): 38 s (324 k-points) and 63 s (726 k-points) on 16 vCPUs (AMD EPYC).", "r²SCAN single point (12 atoms, 324 k-points, spin-polarised): 65 s on 16 vCPUs (AMD EPYC).", "Together these used 44 vCPU-minutes."]}}